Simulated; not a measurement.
{"film": "amorphous InGaZnO₄ of low density (5.53 g/cm³)", "defect": "an oxygen vacancy", "method": "Plane-wave PAW DFT in VASP 6.6.1, with the potentials In_d, Ga_d_GW, Zn, O and H, at 450 eV, in a periodic amorphous cell of about 72 metal atoms, made self-consistent at the one k-point (¼, ¼, ¼). Each run begins with a rough one in PBEsol, which in a charged cell gives a BRMIX warning, as it starts from neutral atoms. Every run is a single point at a structure that r²SCAN relaxed in our DFT code, in a cell that a learned potential had quenched. A defect's structure is a minimum from a search about one site. It needn't be the lowest there, nor its charge the stable one. The cell has one defect for about 100 O, and a uniform background cancels any charge. Its O are matched to the perfect film's by the least movement, which also names any vacant site, and a distance from the defect is from the nearest of that site and its H. The O K edge is the absorption of X-rays by one O's 1s electron, in the dipole approximation, as the mean of three polarisations. The cell is made self-consistent, without spin, with a whole 1s electron or half of one taken from that O and from the cell, in the meta-GGA r²SCAN or LAK. With that density held, the empty levels are found at four special k-points. A line's energy is its level, plus the cost in total energy of the whole hole in the same functional, plus one constant for each method, which puts crystalline ZnO's highest peak at 537.6 eV, the median of seven published spectra, which span 1.1 eV. Lines are Gaussians, 1 eV wide at half height, and there are no vibrations or excitations of a second electron. Everything is for 528 to 548 eV. The edge is where the cross-section first reaches 0.25 Mb, the mean energy is weighted by it, and a peak is a maximum that stands out by 3% of the highest. An initial-state shift is the depth of r²SCAN's 1s level with no hole, less the mean in the perfect cell. For that, the levels of the half of the atoms that lie furthest from the defect are aligned with the perfect cell's. The O is the hydroxyl's, or at a vacancy the one within 4 Å whose level the vacancy changes most, up or down. It's compared with the O at the same site of the perfect film. A film's spectrum would be the mean over all its O. The initial-state shifts aren't corrected for the charged defect's periodic images or background. In, Ga and Zn count as bonded to O within 2.65, 2.35 and 2.5 Å, and to H within 2.45, 2.2 and 2.25, and H to O within 1.3.", "film's_making": "The film is modelled by 8 cubic, periodic and stoichiometric cells of 168 atoms, with no surface and no hydrogen of their own. A learned potential cooled each from a melt, at 10 K/ps from 1,900 to 700 K, in a swollen box that it then released, which left it less dense, with wider voids. r²SCAN relaxed the cells to zero pressure, though a cube keeps a shear stress of about 1 GPa, and aged them: it put a vacancy (neutral, and +2) or a proton at each O, or a hydride beside each metal atom, relaxed, undid that and relaxed again, and kept any form that was over 0.04 eV lower with no O–O or metal–metal bond. A wider search can still find lower ones. A sputtered or ALD film isn't made so, and its structure may differ.", "known_errors": "At three sites in r²SCAN with a whole hole, a 3×3×3 mesh in place of the four k-points changed the cross-section by 1% on average, and moved the edge and peaks by at most 0.1 eV, though a faint peak can come or go. No larger cell was tried, and no second code has repeated a spectrum.", "lab_check": "Six measured peaks of crystalline β-Ga₂O₃, In₂O₃ and Mg(OH)₂ were compared with our nearest ones. On the scale that we had fixed beforehand, from the highest peaks of ZnO and MgO, r²SCAN's with a whole hole were 1.0 eV off on average, or 30% of the peaks' spacing, which misses our bar of 15%. That matched different peaks of MgO, so after seeing the spectra we set the scale here on ZnO alone. On it the miss is 0.5 eV (15%) with a whole hole in either functional, which is no fresh test. Half a hole does as well on the oxides, but gives no separate first peak in the hydroxide. The heights weren't checked, and we found no measured spectrum of a film like these or of a defect.", "series": "O K edges: oxygen vacancies in amorphous InGaZnO₄ of low density (5.53 g/cm³)", "cell": {"name": "cell 6, site 78", "atoms_with_no_defect": "In24 Ga24 Zn24 O96", "side_Å": 13.27, "film's_density_g/cm³": 5.53}, "charge": "+2", "metals_about_the_vacant_site_in_the_perfect_film": "In2Ga2", "atoms_within_4_Å_of_the_defect_or_described_below,_by_their_numbers_in_this_cell,_xyz_in_Å": "the vacant site: 0.00 0.00 0.00; In 20: 0.87 -2.07 0.31; O 91: 1.36 -1.05 -1.54; Ga 31: 1.59 1.30 1.42; O 151: -1.98 1.53 0.14; In 14: 1.34 1.00 -2.02; O 125: 1.97 -0.59 1.69; O 159: 2.10 1.80 -0.22; O 154: -0.25 -1.85 2.15; O 114: 0.00 1.69 2.34; Ga 27: -3.02 0.02 0.09; O 120: -0.18 2.35 -2.25; Ga 38: -1.31 2.89 -0.98; O 156: -2.90 -1.15 1.44; O 85: -3.05 -0.73 -1.58; O 158: -0.54 -3.49 -0.14; Ga 30: 1.04 -1.20 3.29; In 1: -1.72 2.86 1.86", "O": "atom 91", "is": "the most changed O within 4 Å", "neighbours_(and_how_many_O_each_metal_has)": "In at 2.10 Å (5 O), In at 2.17 Å (5 O), In at 2.26 Å (6 O), In at 2.35 Å (6 O)", "from_the_defect_Å": 2.31, "in_the_perfect_film": "In at 2.11 Å (6 O), In at 2.16 Å (6 O), In at 2.17 Å (6 O), In at 2.21 Å (6 O)", "moved_from_there_Å": 0.39, "initial-state_shift_in_r²SCAN_eV": 0.66, "of_which_the_change_from_the_perfect_film_eV": 0.61, "absorption_in_the_perfect_film": {"cross-section_in_Mb_at_every_0.5_eV_from_528_eV": {"r²SCAN, whole hole": "0.00 0.00 0.00 0.00 0.00 0.00 0.02 0.07 0.22 0.51 0.84 1.03 1.00 0.90 0.88 0.88 0.79 0.63 0.57 0.61 0.76 0.87 0.84 0.76 0.63 0.53 0.45 0.38 0.33 0.26 0.22 0.23 0.25 0.26 0.27 0.27 0.29 0.31 0.35 0.40 0.42", "r²SCAN, half a hole": "0.00 0.00 0.00 0.00 0.00 0.02 0.05 0.12 0.26 0.49 0.77 0.93 0.95 0.95 1.00 1.03 0.90 0.72 0.68 0.80 0.97 1.00 1.00 0.98 0.89 0.75 0.64 0.54 0.41 0.31 0.29 0.30 0.30 0.30 0.30 0.30 0.32 0.35 0.40 0.43 0.42", "LAK, whole hole": "0.00 0.00 0.00 0.00 0.00 0.00 0.02 0.08 0.23 0.49 0.79 0.99 1.01 0.95 0.93 0.88 0.73 0.58 0.54 0.58 0.73 0.82 0.78 0.71 0.58 0.49 0.44 0.39 0.34 0.26 0.22 0.23 0.25 0.27 0.26 0.27 0.29 0.32 0.36 0.40 0.41"}, "peaks_in_eV_(and_Mb)": {"r²SCAN, whole hole": "533.6 (1.05), 538.6 (0.88)", "r²SCAN, half a hole": "535.4 (1.03), 538.3 (1.01)", "LAK, whole hole": "533.8 (1.02), 538.5 (0.82)"}, "edge_eV": {"r²SCAN, whole hole": 532.08, "r²SCAN, half a hole": 531.97, "LAK, whole hole": 532.05}, "mean_energy_eV": {"r²SCAN, whole hole": 538.28, "r²SCAN, half a hole": 538.49, "LAK, whole hole": 538.28}}, "absorption_with_the_defect": {"cross-section_in_Mb_at_every_0.5_eV_from_528_eV": {"r²SCAN, whole hole": "0.00 0.00 0.00 0.00 0.00 0.01 0.06 0.15 0.43 0.88 1.14 1.09 1.05 0.95 0.81 0.74 0.68 0.59 0.57 0.65 0.70 0.70 0.64 0.56 0.46 0.40 0.37 0.35 0.33 0.30 0.26 0.23 0.23 0.23 0.23 0.24 0.27 0.29 0.33 0.39 0.43", "r²SCAN, half a hole": "0.00 0.00 0.00 0.00 0.00 0.02 0.08 0.22 0.44 0.77 1.07 1.16 1.12 1.06 1.04 1.02 0.85 0.69 0.71 0.82 0.92 0.90 0.83 0.72 0.62 0.56 0.51 0.46 0.42 0.35 0.30 0.27 0.26 0.25 0.26 0.28 0.29 0.32 0.38 0.42 0.44", "LAK, whole hole": "0.00 0.00 0.00 0.00 0.00 0.03 0.10 0.20 0.48 0.90 1.09 1.04 1.01 0.93 0.81 0.73 0.65 0.56 0.55 0.61 0.65 0.66 0.63 0.55 0.44 0.39 0.37 0.35 0.32 0.30 0.26 0.23 0.22 0.21 0.22 0.25 0.27 0.29 0.34 0.39 0.40"}, "peaks_in_eV_(and_Mb)": {"r²SCAN, whole hole": "533.1 (1.14), 538.2 (0.71)", "r²SCAN, half a hole": "533.5 (1.16), 538.1 (0.93)", "LAK, whole hole": "533.0 (1.09), 538.4 (0.66)"}, "edge_eV": {"r²SCAN, whole hole": 531.73, "r²SCAN, half a hole": 531.58, "LAK, whole hole": 531.64}, "mean_energy_eV": {"r²SCAN, whole hole": 537.81, "r²SCAN, half a hole": 537.95, "LAK, whole hole": 537.78}}, "change_from_the_perfect_film_eV": {"edge": {"r²SCAN, whole hole": -0.34, "r²SCAN, half a hole": -0.39, "LAK, whole hole": -0.41}, "mean energy": {"r²SCAN, whole hole": -0.47, "r²SCAN, half a hole": -0.54, "LAK, whole hole": -0.51}}, "run_times": ["r²SCAN ground state, with core levels and field gradients, in VASP, 2 runs (167 to 168 atoms): 847 to 860 s each on 16 vCPUs (AMD EPYC, Intel Xeon).", "r²SCAN single point with a core hole, and its absorption at that density, in VASP, 2 runs (167 to 168 atoms): 2,268 to 2,484 s each on 16 vCPUs (AMD EPYC, Intel Xeon).", "r²SCAN single point with half a core hole, and its absorption at that density, in VASP, 2 runs (167 to 168 atoms): 2,377 to 2,560 s each on 16 vCPUs (AMD EPYC, Intel Xeon).", "LAK single point with a core hole, and its absorption at that density, in VASP, 2 runs (167 to 168 atoms): 2,340 to 2,680 s each on 16 vCPUs (AMD EPYC).", "LAK ground state, with core levels and field gradients, in VASP, 2 runs (167 to 168 atoms): 882 to 924 s each on 16 vCPUs (AMD EPYC)."]}